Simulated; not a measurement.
{"material": "Mo(110) on N-ended Ta₂N(11−21) (ε-Fe₂N structure)", "family": "metal films on conducting carbides and nitrides", "design": {"metal": "Mo(110)", "substrate": "Ta2N(11-21):N"}, "interface": "Mo(110) on N-ended Ta₂N(11−21) (ε-Fe₂N structure)", "metal_structure": "bcc", "model": "A clean film on a clean face, at 0 K. It is strained to a common cell with at least six of its atoms to a layer, and never to a smaller one or a multiple of that, even where the two lattices match, so it usually meets the face at many different sites. The work of adhesion is the work to part them, or twice the metal's surface energy if that is less. The contact angle follows from it by the Young–Dupré equation.", "method": "r²SCAN+rVV10 with PAW at 450 eV, in the DFT code. The learned potential PET-MAD searched for the face's reconstruction and the film's placing, and DFT relaxed the lowest that it found, with the ceramic's lower half held and the film's outer layers rigid. There is no dipole correction. Each material's crystal and surface energy, and an insulator's band edges, were calculated once beforehand, and aren't among this design's timed runs.", "check_against_measurements": {"summary": "The work of adhesion was compared with published wetting, mostly read at second hand (Samsonov 1980, Xiao 1996, Nicholas 1998, Frage 2002, and others). Nearly all is of liquid drops, whose works were divided by 0.78, the median ratio of the liquids' measured tensions to the calculated surface energies. Only six pairs on these crystals were scored, too few for a verdict. Changes between Ag, Cu, Co and Ni on TiN were 0.89 J/m² off, against 1.68 for predicting none. The one change of substrate was 2.7 J/m² off, against a single doubtful angle for Co on ZrN, so the least change is supported only for a change of metal. On TiN and TiC, Ag, Cu, Co and Sn came out 0.5 to 1.2 J/m² too high. Pairs that reacted in the laboratory or were disputed were left out, though some are allowed here, such as Co on TiC. The angle was not scored, and the height is unchecked. Those six are all on the rock salt structure. Two that were found later, Cu on Mo₂C and Ag on Ti₂SnC, were missed by 0.1 and 0.2 J/m². The second was calculated to wet fully, so its value is just twice silver's surface energy. The other structures are unchecked, as are films of Sb, Bi and compounds.", "properties": {"work of adhesion": {"bar": "missed, with an error in a change of 1.30 J/m² where at most 0.45 was allowed, on 4 independent changes where 8 were needed", "least_change_taken_as_resolved": "1.5 J/m²"}}}, "known_limit": "The work to part is the strained film's, while the metal's surface energy is the unstrained one. The contact angle, the cap on the work of adhesion and any interface energy therefore mix the two, and may be biased where the strain changes the film's area by over 5%, as it does in this cell. The size of that bias wasn't calculated.", "warnings": ["This face's ending names its highest atoms, or an ionic crystal's highest cation, which needn't make up its whole outer plane."], "work_of_adhesion_J_per_m2": 3.78, "work_to_part_J_per_m2": 3.78, "work_to_part_before_sides_relax_J_per_m2": 4.5, "work_to_part_by_PET_MAD_J_per_m2": 3.33, "given_back_as_sides_relax_J_per_m2": {"film": 0.24, "ceramic": 0.48}, "contact_angle_degrees": 83, "metal_surface_energy_J_per_m2": 3.37, "ceramic_surface_energy_mean_of_both_faces_J_per_m2": 2.89, "first_layer_above_highest_ceramic_atom_angstrom": 1.47, "first_layer_to_nearest_ceramic_atom": {"Mo–Ta": {"least_angstrom": 2.76, "mean_angstrom": 2.89, "film_atoms": 16, "film_atoms_near_the_least": 16, "near_means_within_angstrom": 0.35}, "Mo–N": {"least_angstrom": 2.07, "mean_angstrom": 2.35, "film_atoms": 16, "film_atoms_near_the_least": 13, "near_means_within_angstrom": 0.35}}, "in_the_top_angstrom_of_a_cell_of_the_bare_face": "4 N and 3 Ta", "area_angstrom2": 102.1, "film_principal_strains": [-0.0199, -0.0681], "angle_as_laid_between_film_shortest_in_plane_bond_and_face_shortest_repeat_degrees": 9.6, "k_mesh": [4, 2, 1], "crystals": ["Ta₂N is indexed in P-31m, with a = 5.279 Å, c = 4.921 Å, as DFT relaxed it. It started from the Materials Project's entry mp-1079438, which PET-MAD relaxed first."], "structure_relaxed_by_PET_MAD": {"cell_angstrom": [[7.217, 0.0, 0.0], [2.849, 14.149, 0.0], [0.0, 0.0, 27.68]], "elements": ["Ta", "Ta", "Ta", "Ta", "Ta", "Ta", "N", "N", "Ta", "Ta", "Ta", "Ta", "Ta", "Ta", "N", "N", "N", "N", "Ta", "Ta", "Ta", "Ta", "Ta", "Ta", "N", "N", "Ta", "Ta", "Ta", "Ta", "Ta", "Ta", "N", "N", "N", "N", "Ta", "Ta", "Ta", "Ta", "Ta", "Ta", "N", "N", "Ta", "Ta", "Ta", "Ta", "Ta", "Ta", "N", "N", "N", "N", "Ta", "Ta", "Ta", "Ta", "Ta", "Ta", "N", "N", "Ta", "Ta", "Ta", "Ta", "Ta", "Ta", "N", "N", "N", "N", "Mo", "Mo", "Mo", "Mo", "Mo", "Mo", "Mo", "Mo", "Mo", "Mo", "Mo", "Mo", "Mo", "Mo", "Mo", "Mo", "Mo", "Mo", "Mo", "Mo", "Mo", "Mo", "Mo", "Mo", "Mo", "Mo", "Mo", "Mo", "Mo", "Mo", "Mo", "Mo", "Mo", "Mo", "Mo", "Mo", "Mo", "Mo", "Mo", "Mo", "Mo", "Mo", "Mo", "Mo", "Mo", "Mo", "Mo", "Mo", "Mo", "Mo", "Mo", "Mo", "Mo", "Mo", "Mo", "Mo", "Mo", "Mo", "Mo", "Mo", "Mo", "Mo", "Mo", "Mo"], "positions_angstrom": [[5.106, 4.09, 5.674], [6.53, 11.165, 5.674], [3.019, 6.564, 5.656], [4.444, 13.639, 5.656], [6.937, 1.785, 5.663], [8.361, 8.86, 5.663], [1.862, 1.575, 5.519], [3.287, 8.65, 5.519], [2.045, 3.654, 5.948], [3.469, 10.729, 5.948], [3.994, 1.327, 5.938], [5.418, 8.402, 5.938], [7.42, 6.055, 5.875], [8.844, 13.13, 5.875], [7.181, 3.943, 5.5], [8.605, 11.017, 5.5], [3.555, 4.91, 6.831], [4.979, 11.984, 6.831], [1.729, 1.43, 7.822], [3.154, 8.504, 7.822], [7.042, 3.779, 7.852], [8.466, 10.854, 7.852], [5.095, 6.152, 7.803], [6.52, 13.227, 7.803], [7.208, 5.921, 7.96], [8.632, 12.996, 7.96], [5.968, 0.986, 8.215], [7.393, 8.061, 8.215], [2.098, 5.686, 8.199], [3.522, 12.761, 8.199], [4.06, 3.332, 8.212], [5.484, 10.407, 8.212], [3.608, 6.893, 9.187], [5.033, 13.968, 9.187], [7.47, 2.177, 9.187], [8.894, 9.252, 9.187], [7.043, 5.779, 10.121], [8.5, 12.86, 10.138], [3.663, 1.074, 10.217], [5.068, 8.175, 10.181], [1.697, 3.382, 10.183], [3.156, 10.463, 10.212], [3.81, 3.164, 10.42], [5.277, 10.25, 10.442], [4.046, 5.262, 10.466], [5.565, 12.343, 10.509], [5.945, 2.869, 10.58], [7.407, 9.948, 10.59], [0.684, 0.526, 10.505], [2.073, 7.612, 10.504], [7.484, 4.248, 13.699], [9.195, 11.274, 13.829], [5.597, 6.57, 11.458], [7.099, 13.641, 11.538], [3.613, 2.973, 12.618], [5.101, 10.04, 12.703], [1.67, 5.364, 12.659], [3.27, 12.412, 12.719], [5.752, 0.584, 12.591], [7.092, 7.702, 12.532], [0.624, 0.36, 12.558], [1.949, 7.452, 12.661], [0.77, 2.458, 12.85], [2.314, 9.517, 12.835], [2.668, 0.1, 12.935], [4.021, 7.14, 12.824], [5.884, 4.87, 12.712], [7.467, 11.898, 12.79], [4.253, 1.406, 13.84], [5.501, 8.217, 13.793], [3.748, 5.058, 12.631], [5.345, 12.137, 12.604], [6.238, 3.8, 15.351], [3.84, 2.855, 15.426], [1.398, 1.967, 15.492], [6.116, 1.214, 15.319], [6.234, 6.544, 15.157], [3.836, 5.475, 15.165], [1.449, 4.64, 15.372], [6.368, 9.232, 15.357], [3.912, 8.328, 15.27], [1.532, 7.357, 15.086], [6.308, 11.811, 15.372], [3.881, 10.963, 15.286], [8.687, 10.029, 15.448], [3.673, 0.204, 15.48], [4.043, 13.574, 15.455], [8.842, 12.737, 15.268], [7.348, 2.954, 17.67], [4.928, 2.063, 17.67], [2.483, 1.166, 17.706], [0.026, 0.286, 17.684], [7.441, 5.615, 17.563], [5.0, 4.743, 17.596], [2.584, 3.844, 17.681], [7.514, 8.219, 17.603], [5.081, 7.355, 17.549], [2.659, 6.489, 17.524], [7.566, 10.911, 17.665], [5.143, 10.009, 17.63], [2.712, 9.12, 17.624], [7.672, 13.541, 17.68], [5.205, 12.644, 17.668], [2.78, 11.783, 17.653], [6.165, 3.822, 19.957], [3.732, 2.938, 19.957], [1.298, 2.054, 19.957], [6.082, 1.169, 19.957], [6.248, 6.475, 19.957], [3.815, 5.591, 19.957], [1.382, 4.707, 19.957], [6.331, 9.128, 19.957], [3.898, 8.244, 19.957], [1.465, 7.36, 19.957], [6.414, 11.781, 19.957], [3.981, 10.897, 19.957], [8.765, 10.013, 19.957], [3.649, 0.285, 19.957], [4.064, 13.55, 19.957], [8.848, 12.666, 19.957], [7.34, 2.938, 22.18], [4.907, 2.054, 22.18], [2.474, 1.169, 22.18], [0.04, 0.285, 22.18], [7.423, 5.591, 22.18], [4.99, 4.706, 22.18], [2.557, 3.822, 22.18], [7.506, 8.244, 22.18], [5.073, 7.36, 22.18], [2.64, 6.475, 22.18], [7.59, 10.897, 22.18], [5.156, 10.012, 22.18], [2.723, 9.128, 22.18], [7.673, 13.55, 22.18], [5.239, 12.666, 22.18], [2.806, 11.781, 22.18]]}, "structure_relaxed_by_DFT": {"cell_angstrom": [[7.217, 0.0, 0.0], [2.849, 14.149, 0.0], [0.0, 0.0, 27.68]], "elements": ["Ta", "Ta", "Ta", "Ta", "Ta", "Ta", "N", "N", "Ta", "Ta", "Ta", "Ta", "Ta", "Ta", "N", "N", "N", "N", "Ta", "Ta", "Ta", "Ta", "Ta", "Ta", "N", "N", "Ta", "Ta", "Ta", "Ta", "Ta", "Ta", "N", "N", "N", "N", "Ta", "Ta", "Ta", "Ta", "Ta", "Ta", "N", "N", "Ta", "Ta", "Ta", "Ta", "Ta", "Ta", "N", "N", "N", "N", "Ta", "Ta", "Ta", "Ta", "Ta", "Ta", "N", "N", "Ta", "Ta", "Ta", "Ta", "Ta", "Ta", "N", "N", "N", "N", "Mo", "Mo", "Mo", "Mo", "Mo", "Mo", "Mo", "Mo", "Mo", "Mo", "Mo", "Mo", "Mo", "Mo", "Mo", "Mo", "Mo", "Mo", "Mo", "Mo", "Mo", "Mo", "Mo", "Mo", "Mo", "Mo", "Mo", "Mo", "Mo", "Mo", "Mo", "Mo", "Mo", "Mo", "Mo", "Mo", "Mo", "Mo", "Mo", "Mo", "Mo", "Mo", "Mo", "Mo", "Mo", "Mo", "Mo", "Mo", "Mo", "Mo", "Mo", "Mo", "Mo", "Mo", "Mo", "Mo", "Mo", "Mo", "Mo", "Mo", "Mo", "Mo", "Mo", "Mo"], "positions_angstrom": [[5.106, 4.09, 5.674], [6.53, 11.165, 5.674], [3.019, 6.564, 5.656], [4.444, 13.639, 5.656], [6.937, 1.785, 5.663], [8.361, 8.86, 5.663], [1.862, 1.575, 5.519], [3.287, 8.65, 5.519], [2.045, 3.654, 5.948], [3.469, 10.729, 5.948], [3.994, 1.327, 5.938], [5.418, 8.402, 5.938], [7.42, 6.055, 5.875], [8.844, 13.13, 5.875], [7.181, 3.943, 5.5], [8.605, 11.017, 5.5], [3.555, 4.91, 6.831], [4.979, 11.984, 6.831], [1.729, 1.43, 7.822], [3.154, 8.504, 7.822], [7.042, 3.779, 7.852], [8.466, 10.854, 7.852], [5.095, 6.152, 7.803], [6.52, 13.227, 7.803], [7.208, 5.921, 7.96], [8.632, 12.996, 7.96], [5.968, 0.986, 8.215], [7.393, 8.061, 8.215], [2.098, 5.686, 8.199], [3.522, 12.761, 8.199], [4.06, 3.332, 8.212], [5.484, 10.407, 8.212], [3.608, 6.893, 9.187], [5.033, 13.968, 9.187], [7.47, 2.177, 9.187], [8.894, 9.252, 9.187], [7.013, 5.782, 10.104], [8.487, 12.864, 10.124], [3.663, 1.076, 10.205], [5.071, 8.177, 10.18], [1.711, 3.394, 10.171], [3.164, 10.473, 10.216], [3.821, 3.177, 10.425], [5.279, 10.257, 10.447], [4.038, 5.278, 10.498], [5.559, 12.352, 10.51], [5.951, 2.889, 10.57], [7.401, 9.956, 10.573], [0.698, 0.526, 10.506], [2.072, 7.609, 10.512], [7.522, 4.232, 13.699], [9.192, 11.271, 13.843], [5.576, 6.574, 11.443], [7.081, 13.641, 11.507], [3.628, 2.985, 12.61], [5.134, 10.045, 12.714], [1.667, 5.364, 12.613], [3.304, 12.426, 12.728], [5.735, 0.572, 12.56], [7.063, 7.69, 12.501], [0.626, 0.353, 12.566], [1.937, 7.447, 12.69], [0.742, 2.444, 12.796], [2.282, 9.533, 12.798], [2.67, 0.146, 12.913], [4.0, 7.168, 12.788], [5.933, 4.867, 12.683], [7.49, 11.89, 12.74], [4.272, 1.405, 13.847], [5.517, 8.21, 13.812], [3.744, 5.071, 12.737], [5.364, 12.164, 12.611], [6.25, 3.834, 15.354], [3.797, 2.869, 15.411], [1.373, 1.999, 15.478], [6.092, 1.25, 15.282], [6.222, 6.595, 15.183], [3.857, 5.425, 14.997], [1.427, 4.719, 15.382], [6.384, 9.261, 15.371], [3.917, 8.349, 15.276], [1.54, 7.358, 15.048], [6.319, 11.825, 15.336], [3.895, 10.969, 15.284], [8.696, 10.03, 15.456], [3.656, 0.22, 15.491], [4.038, 13.599, 15.403], [8.838, 12.77, 15.253], [7.342, 2.979, 17.662], [4.924, 2.09, 17.659], [2.477, 1.196, 17.691], [0.027, 0.311, 17.664], [7.427, 5.625, 17.562], [4.975, 4.758, 17.575], [2.577, 3.869, 17.662], [7.514, 8.238, 17.602], [5.071, 7.378, 17.553], [2.65, 6.522, 17.51], [7.557, 10.946, 17.649], [5.14, 10.026, 17.614], [2.705, 9.148, 17.621], [7.67, 13.572, 17.673], [5.199, 12.674, 17.652], [2.775, 11.807, 17.638], [6.155, 3.85, 19.941], [3.722, 2.966, 19.941], [1.288, 2.082, 19.941], [6.072, 1.197, 19.941], [6.238, 6.503, 19.941], [3.805, 5.619, 19.941], [1.372, 4.734, 19.941], [6.321, 9.156, 19.941], [3.888, 8.272, 19.941], [1.455, 7.388, 19.941], [6.404, 11.809, 19.941], [3.971, 10.925, 19.941], [8.755, 10.04, 19.941], [3.639, 0.313, 19.941], [4.054, 13.578, 19.941], [8.838, 12.694, 19.941], [7.33, 2.966, 22.164], [4.897, 2.081, 22.164], [2.464, 1.197, 22.164], [0.03, 0.313, 22.164], [7.413, 5.619, 22.164], [4.98, 4.734, 22.164], [2.547, 3.85, 22.164], [7.496, 8.272, 22.164], [5.063, 7.387, 22.164], [2.63, 6.503, 22.164], [7.58, 10.925, 22.164], [5.146, 10.04, 22.164], [2.713, 9.156, 22.164], [7.663, 13.578, 22.164], [5.229, 12.694, 22.164], [2.796, 11.809, 22.164]]}, "notes_on_the_results": {"warnings": ["The ceramic's top, from which the height is taken, is at its highest N, and 0.24 Å above the bare face's. Of the atoms in its outer 1 Å, 3 of 8 N have risen by 0.21 to 0.25 Å, 5 of 10 Ta have risen by 0.12 to 0.20 Å and 4 of 8 N have sunk by 0.12 to 0.26 Å. The rest have kept their heights within 0.1 Å."]}, "run_times": ["search of a film's placings with PET-MAD (136 atoms): 78 s on 16 vCPUs (Intel Xeon).", "r²SCAN+rVV10 relaxation of a slab, 5 runs (64 to 136 atoms): 26 to 487 s each on 16 vCPUs (AMD EPYC, Intel Xeon)."]}